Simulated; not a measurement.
{"formula": "Na2ZnSiTe4", "space_group": "I-42m", "property": "orbital make-up of the electronic states", "method": {"name": "r²SCAN+rVV10, with Löwdin's projections of the states", "program": "our DFT code", "known_error": "In our tests on 61 crystals, our DFT code and VASP agreed within 0.05 eV on a centre and 1 point on a share nine times in ten, but another choice of orbitals often changes a share by 10 to 60% of itself, and typically moves a centre by 0.1 eV, or by 0.3 for an early metal's d and 0.7 for a metal's p."}, "notes": ["Our DFT code projects the states on free atoms' orbitals, made orthogonal by Löwdin's method, and our own script averages over energy, so counts and shares are approximate.", "A shell's centre is the mean energy of the middle 80% of its filled states, over all its element's atoms, and its marks are the means around their 10% and 90% points. Its count includes its share of the bonds, so a formally empty shell has one too.", "In our tests against measurement (in arXiv:1505.05245 and arXiv:2007.11150), r²SCAN put the d states of Zn and Cd 1.6 to 3.2 eV too high.", "Energies are from the valence-band top, and states are counted down to −17 eV. A shell may have gaps between its marks, so its centre is a mean and needn't be a level. Weight in a distant band can pull a mark far out, and the centre too.", "The shares of the highest filled and the lowest empty state are means over any states that are degenerate with them. Those within 0.3 eV can differ, since a flatter band nearby can outweigh that state.", "These states are calculated without spin–orbit coupling, which would split Te 5p.", "The remaining notes are on the crystal's structure and ground state.", "Without spin–orbit coupling, a narrow gap in r²SCAN+rVV10 of a compound of Sb, Te, Hg or Tl can be too wide as well as too narrow."], "caution": "Some of these results are doubtful; see the notes after them.", "values": {"filled_shells": {"Zn 3d": {"electrons_per_atom": 10.0, "centre_eV": -6.66, "lower_mark_eV": -6.9, "upper_mark_eV": -6.4}, "Si 3p": {"electrons_per_atom": 2.5, "centre_eV": null, "lower_mark_eV": null, "upper_mark_eV": -1.9}, "Te 5s": {"electrons_per_atom": 1.8, "centre_eV": -10.58, "lower_mark_eV": -12.1, "upper_mark_eV": -6.0}, "Te 5p": {"electrons_per_atom": 4.7, "centre_eV": -2.05, "lower_mark_eV": -4.8, "upper_mark_eV": -0.5}}, "shares_within_0.3_eV_of_the_valence_band_top_percent": {"Te 5p": 95, "Si 3p": 1, "Zn 3d": 1, "Te 5s": 1, "the rest": 3}, "shares_within_0.3_eV_of_the_conduction_band_bottom_percent": {"Te 5p": 44, "Si 3p": 1, "the rest": 55}, "shares_of_the_highest_filled_state_percent": {"Te 5p": 95, "Si 3p": 1, "Zn 3d": 1, "Te 5s": 1, "the rest": 2}, "shares_of_the_lowest_empty_state_percent": {"Te 5p": 42, "the rest": 58}}, "structure": {"cell": {"a": 8.121, "c": 6.765}, "sites": [["Na", "4c", 0, 0.5, 0], ["Zn", "2a", 0, 0, 0], ["Si", "2b", 0, 0, 0.5], ["Te", "8i", 0.1725, 0.1725, 0.2662]], "relaxed_in": "r²SCAN+rVV10", "starting_structure": "a calculated one, made by putting other elements into a structure from the Materials Project or the Crystallography Open Database and relaxing it with the learned potential PET-OMat"}, "ground_state": {"method": "r²SCAN+rVV10", "program": "our DFT code", "energy_above_hull_meV_per_atom": 29, "magnetic_order": "none"}, "notes_on_the_results": {"notes": ["Part of Si 3p lies far down, among the s bands, which pull its lower mark down to −10.9 eV, and can pull its centre too, which comes out at −4.91 eV, so neither is given as a value.", "The rest of the states lies in shells that aren't named, such as most elements' outer s, or in no orbital, as between the atoms. At the conduction-band bottom it is so large that the named shells are a poor description. Most metals' empty p shells aren't projected on, so their neighbours' counts and shares take in part of that weight."]}, "run_times": {"this_property": ["Our DFT code, r²SCAN+rVV10 single point with density of states (8 atoms, 6×6×6 k-mesh, 11×11×11 k-mesh for the density of states): 35 s on 16 vCPUs (Intel Xeon)."]}}